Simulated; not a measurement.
{"formula": "K3MnRe2O9", "space_group": "P-3m1", "property": "Bader charges", "method": {"name": "r²SCAN+U (U = 1.7 eV on Mn), with Bader's analysis of the density", "program": "our DFT code", "known_error": "In our tests on over 100 crystals, our DFT code's and VASP's mean charges of an element differed by 0.01 e in the median, and by about 0.3 e at most, in perchlorates, where our DFT code's match a calculation with all the electrons."}, "notes": ["Sites are numbered by element in the order of the structure's list, and are given only where an element's atoms differ by 0.05 e or more.", "A Bader charge is not an oxidation state: in a salt it's usually smaller, and in an alloy it also counts how the atoms share the space.", "Our own script averages the atoms' charges, and gives any maximum of the density on a bond between two like atoms of a non-metal or metalloid to those atoms.", "Electrons between the atoms, as in an electride, count as an atom's unless the density has a maximum there.", "The values leave out spin–orbit coupling.", "The remaining notes are on the crystal's structure and ground state.", "r²SCAN+U can choose the wrong magnetic order, or give one to a crystal that really has none."], "caution": "The crystal's structure or ground state is in some doubt; see the notes after the results.", "structure": {"cell": {"a": 5.6, "c": 6.927}, "sites": [["K", "1a", 0, 0, 0], ["K", "2d", "1/3", "2/3", 0.3353], ["Mn", "1b", 0, 0, 0.5], ["Re", "2d", "1/3", "2/3", 0.8297], ["O", "3e", 0.5, 0, 0], ["O", "6i", 0.1762, 0.8238, 0.6869]], "relaxed_in": "r²SCAN+U (U = 1.7 eV on Mn)", "starting_structure": "a calculated one from the Alexandria database"}, "values": {"mean_charges_e": {"K": 0.85, "Mn": 1.62, "Re": 2.95, "O": -1.12}, "charges_of_unlike_sites_e": {"O1": -1.16, "O2": -1.1}, "mean_basin_volumes_Å3": {"K": 15.7, "Mn": 9.4, "Re": 9.1, "O": 12.6}}, "ground_state": {"method": "r²SCAN+U", "program": "our DFT code", "energy_above_hull_meV_per_atom": 36, "magnetic_order": "ferromagnetic"}, "notes_on_the_results": {"notes": ["The remaining notes are on the crystal's structure and ground state.", "The Mn ions lie on a symmetry axis and, by a rough count from the net moment, may have their d level partly filled. Uniform strains that split it led to no clearly lower state, but no run started from a Jahn–Teller distortion that alternates from ion to ion. So r²SCAN+U could have missed a gap that needs such a distortion, or an order of the orbitals or charges.", "The ground state's Fermi level lies about 0.8 eV above a gap of about 0.4 eV, with 1 electron between them for every 15 atoms.", "The crystal comes out as a metal with its U, which suits insulators: a U favours moments, and an order of charges or orbitals that would open a gap can be missed."]}, "run_times": {"this_property": ["Our DFT code, r²SCAN+U single point with Bader charges (15 atoms, 864 k-points, spin-polarised): 48 s on 16 vCPUs (Intel Xeon)."]}}